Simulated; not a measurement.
{"series": "Capture at the levels of Si_Ga–v_In in crystalline InGaZnO₄, with Ga and Zn ordered in rows", "what_changes": "the charge", "about": "These values are gathered from the members' own records, and the series may have further members that aren't given here. A pair of members is compared in the methods that have both. The methods disagree on it if two put it in opposite orders, each by more than any stated margin, and it's otherwise too close to tell if one is within that margin. Signs are counted likewise. A percentage is null where the mean size is within the margin. Agreement between methods doesn't show that they're right.", "quantities": [{"quantity": "the level above the valence band, in eV", "methods_and_checks": ["DFT, in supercells of 120 to 224 sites, with the screened hybrid HSE06, r²SCAN with 1/ε∞ of exact exchange (DD-r²SCAN), the middle-range hybrid HISS and plain r²SCAN. Each has its own band edges and its own curves, along the line between the two charges' minima. A small v is a vacancy. HSE06's levels passed their lab check, missing 55 measured ones, mostly in Si, Ge and GaN, by 0.13 eV on average (10% of the gap), while HISS's and r²SCAN's failed it. HSE06's differences within a host missed by 0.14 eV, nearly their own mean size, its only three in oxides were about 0.4 eV too shallow, and no gate oxide or silicon nitride was checked."], "members": [{"member": "(+2/+1)", "note": "It lies on site 2 of In's 2 kinds (6 O at a mean 2.19 Å in the crystal). Its own record has further notes. The search for starts, in HSE06 or r²SCAN, met a state well under its own lowest Si_Ga–v_In(+2), at this charge or another, in which the host had rearranged further or another defect had formed. That state wasn't taken as a start.", "HSE06": 0.53, "DD-r²SCAN": 1.2, "HISS": 1.12}, {"member": "(0/-1)", "note": "It lies on site 2 of In's 2 kinds (6 O at a mean 2.19 Å in the crystal). 0 is never the stable charge. Its own record has further notes.", "HSE06": 1.01, "DD-r²SCAN": 1.69, "HISS": 1.6}, {"member": "(-1/-2)", "note": "It lies on site 2 of In's 2 kinds (6 O at a mean 2.19 Å in the crystal).", "HSE06": 1.24, "DD-r²SCAN": 1.93, "HISS": 1.83, "r²SCAN": 0.46}]}, {"quantity": "the mean of the two charges' relaxation energies, in eV", "methods_and_checks": ["DFT, in supercells of 120 to 224 sites, with the screened hybrid HSE06, r²SCAN with 1/ε∞ of exact exchange (DD-r²SCAN), the middle-range hybrid HISS and plain r²SCAN. Each has its own band edges and its own curves, along the line between the two charges' minima. A small v is a vacancy. These missed their lab check: 20 in HSE06, mostly in GaN, were too large by 0.17 eV on average (53% of their mean), as an offset and not a factor, though changes within a host were good to 28%."], "members": [{"member": "(+2/+1)", "note": "It lies on site 2 of In's 2 kinds (6 O at a mean 2.19 Å in the crystal). Its own record has further notes. HSE06's rests on an extended curve.", "HSE06": 1.13, "DD-r²SCAN": 1.24, "HISS": 1.32}, {"member": "(0/-1)", "note": "It lies on site 2 of In's 2 kinds (6 O at a mean 2.19 Å in the crystal). 0 is never the stable charge. Its own record has further notes. HSE06's and r²SCAN's rest on an extended curve.", "HSE06": 1.11, "DD-r²SCAN": 1.23, "HISS": 1.32, "r²SCAN": 0.4}, {"member": "(-1/-2)", "note": "It lies on site 2 of In's 2 kinds (6 O at a mean 2.19 Å in the crystal). HSE06's and r²SCAN's rest on an extended curve.", "HSE06": 1.14, "DD-r²SCAN": 1.26, "HISS": 1.35, "r²SCAN": 0.38}], "agreement": {"margin": 0.03, "all methods": {"on_each_member's_sign": {"agree": 3, "disagree": 0}, "on_each_pair's_order": {"agree": 0, "disagree": 0, "too_close_to_tell": 3}}, "DD-r²SCAN against HSE06": {"on_each_member's_sign": {"agree": 3, "disagree": 0}, "on_each_pair's_order": {"agree": 0, "disagree": 0, "too_close_to_tell": 3}, "mean_difference": 0.117, "mean_absolute_difference_as_percent_of_the_mean_size": 10.4, "mean_absolute_difference_in_changes_between_members_as_percent_of_their_mean_size": null}, "HISS against HSE06": {"on_each_member's_sign": {"agree": 3, "disagree": 0}, "on_each_pair's_order": {"agree": 0, "disagree": 0, "too_close_to_tell": 3}, "mean_difference": 0.203, "mean_absolute_difference_as_percent_of_the_mean_size": 18.0, "mean_absolute_difference_in_changes_between_members_as_percent_of_their_mean_size": null}, "r²SCAN against HSE06": {"on_each_member's_sign": {"disagree": 0}, "on_each_pair's_order": {"agree": 0, "disagree": 0}, "mean_difference": -0.735, "mean_absolute_difference_as_percent_of_the_mean_size": 65.3, "mean_absolute_difference_in_changes_between_members_as_percent_of_their_mean_size": null}}}, {"quantity": "the classical barrier to capturing an electron, in eV, where the level is in the gap and the curves give one under 2.5", "methods_and_checks": ["DFT, in supercells of 120 to 224 sites, with the screened hybrid HSE06, r²SCAN with 1/ε∞ of exact exchange (DD-r²SCAN), the middle-range hybrid HISS and plain r²SCAN. Each has its own band edges and its own curves, along the line between the two charges' minima. A small v is a vacancy. These missed their lab check: half of 16 in HSE06 were 0.12 to 2.3 eV where the measured activation energy is under 0.09, so a high one doesn't show that the real capture is slow."], "members": [{"member": "(+2/+1)", "note": "It lies on site 2 of In's 2 kinds (6 O at a mean 2.19 Å in the crystal). Its own record has further notes. HSE06's and DD-r²SCAN's rest on an extended curve."}, {"member": "(0/-1)", "note": "It lies on site 2 of In's 2 kinds (6 O at a mean 2.19 Å in the crystal). 0 is never the stable charge. Its own record has further notes. HSE06's, DD-r²SCAN's, HISS's and r²SCAN's rest on an extended curve."}, {"member": "(-1/-2)", "note": "It lies on site 2 of In's 2 kinds (6 O at a mean 2.19 Å in the crystal).", "HSE06": 0.05}]}, {"quantity": "the classical barrier to capturing a hole, in eV, where the level is in the gap and the curves give one under 2.5", "methods_and_checks": ["DFT, in supercells of 120 to 224 sites, with the screened hybrid HSE06, r²SCAN with 1/ε∞ of exact exchange (DD-r²SCAN), the middle-range hybrid HISS and plain r²SCAN. Each has its own band edges and its own curves, along the line between the two charges' minima. A small v is a vacancy. These missed their lab check: half of 16 in HSE06 were 0.12 to 2.3 eV where the measured activation energy is under 0.09, so a high one doesn't show that the real capture is slow."], "members": [{"member": "(+2/+1)", "note": "It lies on site 2 of In's 2 kinds (6 O at a mean 2.19 Å in the crystal). Its own record has further notes. HSE06's rests on an extended curve.", "HSE06": 0.07, "DD-r²SCAN": 0.0, "HISS": 0.01}, {"member": "(0/-1)", "note": "It lies on site 2 of In's 2 kinds (6 O at a mean 2.19 Å in the crystal). 0 is never the stable charge. Its own record has further notes. HSE06's, DD-r²SCAN's, HISS's and r²SCAN's rest on an extended curve.", "HSE06": 0.0, "DD-r²SCAN": 0.07, "HISS": 0.03, "r²SCAN": 0.02}, {"member": "(-1/-2)", "note": "It lies on site 2 of In's 2 kinds (6 O at a mean 2.19 Å in the crystal). HSE06's, DD-r²SCAN's, HISS's and r²SCAN's rest on an extended curve.", "HSE06": 0.01, "HISS": 0.06, "r²SCAN": 0.01}]}]}